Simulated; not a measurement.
{"material": "amorphous Si₅₈Y₄₂ oxide", "family": "silicate, aluminate and oxynitride glasses", "design": {"Al": 0, "Mg": 0, "Sr": 0, "La": 0, "Y": 42, "Sc": 0, "Ta": 0, "Ti": 0, "nitrogen": 0}, "nominal_atomic_percent": {"Si": 20.79, "Y": 15.05, "O": 64.16}, "method": "A learned potential (a NEP fitted to r²SCAN) cooled 16 melts of about 399 atoms from 3864 K at 7 K/ps in LAMMPS. Anions were kept from pairing in the melts, and any percentage of N in the name is of the anions. The densities and neighbours are the potential's, at 300 K, over the 16 that stayed amorphous. The mean coordination counts the anions around a cation, which lie within 2.1 Å of Si and 3 Å of Y. The neighbours are counted in the same way. The rest are means over small cells, which the potential quenched faster. r²SCAN in the DFT code relaxed the atoms without spin, in a cell whose volume the potential had set, and HSE06 was run on the result. A gap lies between a cell's highest filled and lowest empty levels at Γ, so tail and defect states count. The formation energy is from the elements' crystals and O₂ and N₂ molecules, with no correction. The quench is many orders of magnitude faster than any real melt's, and the glass has no hydrogen or pores, so a deposited film may be denser or lighter. This composition may crystallise or unmix when it is really melted.", "check_against_measurements": {"summary": "This method's density was compared with 56 measurements on bulk silicate, aluminate and oxynitride glasses, of which 23 were new after the potential's last refit. It was 4% low on average and 11% low at worst, in the only glass with Ta, and a change between two glasses was off by 3.7% (root mean square). Only one glass had Ti, and every one with nitrogen also had Mg, Sr, Sc, Y or La. The number density is the same quantity over the known mean mass, so it has the same errors. No deposited film was compared, and nor was any gap, formation energy or coordination number.", "properties": {"density": {"bar": "met", "least_change_taken_as_resolved": "8%"}, "number density": {"bar": "met", "least_change_taken_as_resolved": "8%"}}}, "density_g_per_cm3": {"mean": 3.529, "standard_error": 0.013}, "atoms_per_nm3": {"mean": 72.099, "standard_error": 0.274}, "mean_coordination": {"mean": 5.062, "standard_error": 0.014}, "formation_energy_ev_per_atom": {"mean": -3.282, "standard_error": 0.006}, "r2scan_gap_ev": {"mean": 4.724, "standard_error": 0.083}, "hse06_gap_ev": {"mean": 5.804, "standard_error": 0.082}, "each_glass_density_g_per_cm3": [3.473, 3.534, 3.562, 3.512, 3.624, 3.556, 3.556, 3.51, 3.517, 3.429, 3.583, 3.445, 3.533, 3.604, 3.542, 3.485], "neighbours": {"Si": {"O": {"number": 4.002, "distance_angstrom": 1.633}}, "Y": {"O": {"number": 6.528, "distance_angstrom": 2.366}}}, "small_cells": {"asked": 6, "relaxed": 6, "with_hse06": 6, "whose_relaxation_ended_early": 0, "with_crystalline_order": 0}, "run_times": ["a learned potential's quench at 7 K/ps in LAMMPS, 4 melts to a run, 4 runs (399 atoms): 2,358 to 3,654 s each on 4 vCPUs (AMD EPYC).", "a learned potential's quench of 6 small cells in LAMMPS (81 atoms): 161 s on 4 vCPUs (Intel Xeon).", "r²SCAN relaxation, 6 runs (78 to 81 atoms): 40 to 55 s each on 16 vCPUs (AMD EPYC, Intel Xeon).", "r²SCAN single point, 6 runs (78 to 81 atoms): 6 to 11 s each on 16 vCPUs (AMD EPYC, Intel Xeon).", "HSE06 single point, 6 runs (78 to 81 atoms): 20 to 54 s each on 16 vCPUs (Intel Xeon)."]}